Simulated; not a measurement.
{"formula": "Ba2SiS4", "space_group": "P2_1/m", "property": "spin–orbit splittings at the band edges", "method": {"name": "r²SCAN with spin–orbit coupling", "program": "dft", "known_error": "In our tests on 11 semiconductors with no atom heavier than tellurium, r²SCAN's split-off energies were typically 5% under the measured ones (in Carrier and Wei, arXiv:cond-mat/0403409), while its gaps are usually too narrow, and its spin splittings have had only one test against measurement (Sakano et al., arXiv:1205.3005)."}, "notes": ["The bands, and so the gap, were made self-consistent with spin–orbit coupling, with no atom moved.", "The crystal has an inversion, which with time reversal keeps every level twofold, so no band's spins are split.", "Coordinates of k are in the reciprocal axes of the conventional cell.", "The remaining notes are on the crystal's structure and ground state.", "The gap in r²SCAN+rVV10 is typically 20 to 30% too narrow, by our tests."], "values": {"r²SCAN_gap_without_the_coupling_eV": 3.55, "r²SCAN_gap_with_the_coupling_eV": 3.54, "valence_top_at": "Γ", "conduction_bottom_at": "near k = (0.27, 0, 0.12)", "valence_spin_splitting_meV": 0, "valence_spin_splitting_coefficient_α_eV_Å": 0, "conduction_spin_splitting_meV": 0, "conduction_spin_splitting_coefficient_α_eV_Å": 0}, "structure": {"cell": {"a": 6.594, "b": 6.724, "c": 8.898, "beta": 109.3}, "sites": [["Ba", "2e", 0.2066, 0.25, 0.0381], ["Ba", "2e", 0.3025, 0.25, 0.5825], ["Si", "2e", 0.8028, 0.25, 0.2172], ["S", "2e", 0.59, 0.25, 0.3522], ["S", "2e", 0.6514, 0.25, 0.9636], ["S", "4f", -0.007, 0.4993, 0.722]], "relaxed_in": "r²SCAN+rVV10", "starting_structure": "a calculated one from the Alexandria database"}, "ground_state": {"method": "r²SCAN+rVV10", "program": "dft", "energy_above_hull_meV_per_atom": 0, "magnetic_order": "none"}, "notes_on_the_results": {"notes": ["Without the coupling, neither edge is a threefold level that lies clear of the other bands, so no split-off energy is given."]}, "run_times": {"this_property": ["r²SCAN single point, 2 runs (14 atoms): 9 s (24 k-points) and 10 s (96 k-points) on 4 vCPUs (AMD EPYC).", "r²SCAN single point with band energies (14 atoms, 24 k-points, bands at 85 k-points): 13 s on 16 vCPUs (AMD EPYC).", "r²SCAN single point with band energies, 2 runs (14 atoms, 24 k-points): 16 s (bands at 30 k-points) and 17 s (bands at 33 k-points) on 4 vCPUs (AMD EPYC).", "r²SCAN+SOC single point with band energies (14 atoms, 24 k-points, with a search for the band edges over many further k-points): 16 s on 16 vCPUs (AMD EPYC).", "Together these used 11 vCPU-minutes."]}}